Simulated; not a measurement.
{"defect": "a dangling bond on Ga, backed by three N", "passivant": "CH₃", "place": "0.7 Å into the GaN from interface 1, the Ga face, (0001), of GaN under SiO₂", "stack": "SiO₂ on the polar faces of GaN", "series": ["one dangling bond's passivants (at H155, a dangling bond on Ga, backed by three N) in a stack of SiO₂ on the polar faces of GaN, by the passivant"], "model": "The clean cell has 266 atoms and is 11.5 × 11.5 Å in the plane. It repeats 12 Å of GaN and 13 Å of amorphous SiO₂, with no vacuum. In the plane the GaN has r²SCAN's lattice constant (a = 3.184 Å). The film is one small, fully bonded network of about 2.3 g/cm³, which stands in for the glass. Interface 1 has 12 Ga–O bonds to the film. Interface 2 has seven N–Si and four N–Ga bonds to the film, with four Ga atoms in the film beside it. Both faces' bonding was chosen by counting electrons, to fill every bond and to offset the crystal's polarisation. The cell has one threefold Ga atom and three threefold O atoms. The cell is one of 48 networks that were annealed by switching bonds under a model of springs, with six H atoms on chosen sorts of site. The learned potential PET-MAD relaxed the lowest, and r²SCAN chose among eight for a low energy, a clean gap, a small field in the channel and a usual density. The cell was aged until 47 anneals and pushes with PET-MAD proposed nothing that r²SCAN put 0.01 eV lower. r²SCAN then relaxed its atoms and its period. A real interface has many local structures, and this is only one.", "method": "Plane-wave PAW DFT in our DFT code, with waves that fade out about a cutoff of 510 eV and end at 561, the one k-point (¼, ¼, ¼) and 0.01 eV of Gaussian smearing. The meta-GGA r²SCAN and the screened hybrid HSE06 each relaxed all the atoms, at a fixed lattice. The learned potential PET-MAD, which knows no charge, relaxed 12 starts of the bare defect and 72 with the passivant, and proposed their forms. Rough neutral single points, and then the relaxed states' orbitals, suggested which charges could be stable with the Fermi level between about -1.0 and 4.8 eV on HSE06's scale below. No charge past ±4 was tried, nor past ±2 in a cell that differs from the clean one only by an O atom or an added H. r²SCAN relaxed the likeliest forms, and any that were built by rule, with the charge +1, 0 or −1 when bare and +4, +3, +2, +1 or 0 with the passivant. In each charge that the passivated one held, it also relaxed any new form among the lowest two that another learned potential found from those forms and 32 or more distortions. For the passivated defect that search had two rounds, whose starts and forms are counted together, repeats included. The second had more and other distortions, and handed up to twice as many forms to r²SCAN. HSE06 relaxed the lowest of them, and further starts. Each charge's lowest state was then solved again with a free spin and a search for lower electronic states. A charge counts only if it stays at the defect, and its periodic images are removed by this study's own solution of Komsa and Pasquarello's model for layered dielectrics. The single points are only of the charges that HSE06 holds. So small a cell can't show a shallow level. A layer's band edges are calculated apart, in the same functional on a k-mesh, and lined up by the potential at its inner atoms. They are the bulk material's, and lack a thin layer's confinement, though a monolayer's are those of the lone sheet. A crystal's have r²SCAN's shift from spin–orbit coupling, which nothing else has, and a glass's lie in the tails of its bands. No energy has vibrations or temperature.", "known_errors": "Against 10 measured activation energies of H₂'s reaction with dangling bonds and of the H's loss, with zero-point terms, HSE06 was 0.35 eV off on average (16% of their size). That missed our marks, but beat predicting no change between like cases. The others' mean misses were: HISS 0.36 eV (17%), r²SCAN 0.39 eV (18%). At the Si and Ge of a channel, its barriers counted from H₂ in the gas were on average 0.33 eV too low (21%), and its energies to free an H atom 0.48 eV too high (18%). Some of the measured barriers count from H₂ dissolved in the oxide, which could move that first error by 0.1 eV (6%) either way. Those are all in Si, SiGe, SiC or SiO₂, and no other material's, passivant's or step's energy was checked. r²SCAN's anharmonic X–H stretches were on average 2.6% from 12 measured ones, some of them on free surfaces. That failed our check, as it did no better between like cases than predicting no change. Against 10 measured levels of dangling bonds at Si and SiC under SiO₂, HSE06 was 0.58 eV off on average (28% of the gap). That failed our check, as it did no better between like cases than predicting no change. On Si its +1/0 levels were on average 0.31 eV too low (28%), and its 0/−1 levels 0.13 eV too high (12%). On SiC those of a C adatom over a second-layer C, which may not be the measured centre, were 2.01 eV too high (62%). On the hollow site, which was tried afterwards, its +1/0 level was 0.43 eV too low (13%), and its 0/−1 level 0.92 eV too high (28%). Against 46 measured levels of main-group defects in bulk crystals, placed in the middle of such stacks' channels, HSE06 gave a value for 43, and was 0.13 eV off on average (7% of the gap). That missed our marks, but beat predicting no change between like cases. Against 24 measured levels of transition metals placed likewise, HSE06 was 0.18 eV off on average (13% of the gap). That passed our check. Against 9 measured levels in insulators, which are less surely assigned, HSE06 gave a value for 7, and was 0.54 eV off on average (8% of the insulator's calculated gap), mostly too low. That missed our marks, but beat predicting no change between like cases. Against 36 measured valence offsets at insulators, HSE06 was 0.73 eV off on average (36% of their size), mostly too low. That missed our marks, but beat predicting no change between like cases. HSE06's isotropic hyperfine couplings were a median of 22% from 9 measured ones. That missed our marks, but beat predicting no change between like cases. This stack's HSE06 barrier for holes from GaN into amorphous SiO₂, at its (0001) face, is 1.16 eV (53%) under the median of 4 laboratories' measurements, which span 1.4 eV. This stack's HSE06 barrier for holes from GaN into amorphous SiO₂, at its (000-1) face, is 1.60 eV (60%) under the median of 2 laboratories' measurements, which span 1.1 eV. This stack's HSE06 barrier for electrons from GaN into amorphous SiO₂, at its (0001) face, is 0.31 eV (11%) over one laboratory's measurement. This stack's HSE06 barrier for electrons from GaN into amorphous SiO₂, at its (000-1) face, is 1.10 eV (52%) over one laboratory's measurement. A 4×4 k-mesh moved r²SCAN's formation energies of seven defects by up to 0.03 eV (about 1%) in a stack on Si that is 12 Å wide, and a Si vacancy's by 0.18 eV (about 5%) in one of 11 Å. The search for forms had one round unless the method says two, and it can miss a lower one, above all in a glass. After one round, a harder search put some charge over 0.1 eV lower in r²SCAN in 18 of 70 random defects, by 0.55 eV on average (19% of those formation energies) and up to 1.3. After two, a third round did so in 8 of 50 others, by 0.47 eV on average (23% of those formation energies) and up to 1.0. A state with fewer than two unpaired electrons had our DFT code's light search for lower electronic states, and its standard one lowered none of 180 such states. In 139 defects, VASP's r²SCAN levels on the same structures differed by 0.02 eV on average (0.8% of the first layer's HSE06 gap). In 73 cases drawn at random, a wider search from another seed found a passivated form over 0.1 eV lower in r²SCAN for 21, by up to 3.44 eV (74% of its binding energy). In 69 cases, VASP's r²SCAN binding energy on the same structures differed by 0.03 eV on average (0.5%).", "notes": ["The stack was built round an H atom at this site, so a larger passivant may have less room than one that was there as the insulator grew.", "In each charge the search preferred forms in which the passivant stays as a cap on that atom. One with other bonds can be lower.", "In HSE06's charge +2 the passivant has left the defect's own atoms, and bonds to O154.", "Where a charge has rebonded, that goes into its binding and reaction energies too.", "Bare: At a level outside the gap of GaN, one of the two charges would in time give its carrier to those bands. It stays at the defect here, since this thin cell's gap is wider or its own atoms hold it.", "With the passivant: In HSE06's charge +2 every held start rebonded, so that the defect left the site at which it was made, or spread into the glass. A level to a charge that stayed includes that rearrangement, which needn't be undone when the carrier returns.", "With the passivant: In r²SCAN charge +1 lies 0.38 eV lower, by its relaxation alone, once the defect has moved to a site nearby, which isn't counted here.", "With the passivant: The defect may have further levels in its own layer's wider gap, since a charge whose orbital lies in the bands of GaN can't be kept on it here.", "With the passivant: In charge +2 it lies 1.1 Å into the amorphous SiO₂ from interface 1, the Ga face, (0001), of GaN under SiO₂.", "With the passivant: In charge +1 it lies 0.8 Å into the amorphous SiO₂ from interface 1, the Ga face, (0001), of GaN under SiO₂.", "With the passivant: In charge 0 it lies 1.0 Å into the amorphous SiO₂ from interface 1, the Ga face, (0001), of GaN under SiO₂."], "conventions": "Edges, levels and orbitals count from each functional's own valence edge of GaN, where that layer comes nearest to the bare defect. A built-in field makes that edge vary with depth, which moves any energy that changes the charge. A binding energy is what it takes to remove the passivant, and a reaction energy is negative where passivation gives energy off. A solid element has its r²SCAN structure, a dense k-mesh, and no spin unless it's Cr, Mn, Fe, Co or Ni. An energy at an edge or at mid-gap has the Fermi level there in GaN, and each defect in its lowest held charge. Atoms keep their numbers in the clean stack, added ones follow those, and z runs across the layers. Each near atom is at its periodic image nearest the defect, so a bond may cross the cell's edge. An IAO charge is an atom's charge in our DFT code's intrinsic atomic orbitals.", "band_edges_eV": {"HSE06": {"GaN": {"valence": 0.0, "conduction": 3.21}, "amorphous SiO₂": {"valence": -1.03, "conduction": 6.44}}, "HISS": {"GaN": {"valence": 0.0, "conduction": 4.06}, "amorphous SiO₂": {"valence": -1.33, "conduction": 7.21}}, "TASK": {"GaN": {"valence": 0.0, "conduction": 3.11}, "amorphous SiO₂": {"valence": -0.91, "conduction": 7.58}}, "r²SCAN": {"GaN": {"valence": 0.0, "conduction": 2.36}, "amorphous SiO₂": {"valence": -0.76, "conduction": 5.6}}, "G₀W₀ from HSE06, in the bulk crystal, on HSE06's scale, with no like correction to the defect's levels": {"known_error": "G₀W₀'s edges aren't shown to be better than the hybrids'. It has no vertex terms or vibrations, its gap of Si is 1.41 eV, or 26% over the 1.12 measured at room temperature, and a start from r²SCAN made seven crystals' gaps 6 to 15% narrower.", "GaN": {"valence": -0.8, "conduction": 3.11}}}, "binding_energy_eV": {"against a free CH₃ radical": {"with both in charge +1": {"HSE06": -0.52, "HISS": -0.46, "r²SCAN": -0.22}, "with both in charge 0": {"HSE06": 1.82, "HISS": 1.94, "r²SCAN": 1.88}, "at the valence edge": {"HSE06": 2.66, "HISS": 3.16, "r²SCAN": 2.08}, "at mid-gap": {"HSE06": 1.05, "HISS": 1.14, "r²SCAN": 0.9}, "at the conduction edge": {"HSE06": 1.82, "HISS": 1.94, "r²SCAN": 1.88}}}, "reaction_energy_at_mid-gap_eV": {"exchanging atoms with graphite and H₂ molecules": {"HSE06": 0.05, "HISS": -0.14, "r²SCAN": 0.2}, "from CH₄, giving off 1/2 H₂": {"HSE06": 1.43, "HISS": 1.31, "r²SCAN": 1.44}}, "effect on the gap of GaN": {"bare, it has a deep level in the gap; with the passivant, it has a deep level in the gap, with a charge that has rebonded": ["HSE06", "HISS", "TASK", "r²SCAN"]}, "lowest_held_charges_as_the_Fermi_level_rises_through_that_gap": {"bare": {"HSE06": ["+1", "0"], "HISS": ["+1", "0"], "TASK": ["+1", "0"], "r²SCAN": ["+1", "0"]}, "passivated": {"HSE06": ["+2", "0"], "HISS": ["+2", "0"], "TASK": ["+2", "0"], "r²SCAN": ["+2", "0"]}}, "charge_transition_levels_eV": {"bare": {"+1/0": {"HSE06": 3.0, "HISS": 3.48, "TASK": 2.44, "r²SCAN": 2.31}, "0/−1": {"HSE06": 3.76, "HISS": 4.41, "TASK": 3.53, "r²SCAN": 3.07}}, "passivated": {"+2/+1, which are never the lowest together in HSE06": {"HSE06": 3.18, "HISS": 3.62, "TASK": 2.62, "r²SCAN": 2.3}, "+2/0": {"HSE06": 1.92, "HISS": 2.35, "TASK": 1.39, "r²SCAN": 1.26}, "+1/0, which are never the lowest together in HSE06": {"HSE06": 0.66, "HISS": 1.08, "TASK": 0.16, "r²SCAN": 0.21}}}, "agreement_of_the_functionals": {"spread_of_the_binding_energy_at_mid-gap": "0.24 eV, or 23% of HSE06's binding energy", "all_give_the_reaction_with_the_elements_one_sign": false}, "bare_at_mid-gap_in_HSE06": [{"charge": "+1", "net_spin_moment_mu_B": 0, "atoms": [{"atom": "Ga141", "bonds_angstrom": {"N125": 1.851, "N123": 1.861, "N126": 1.874}, "bond_angles_degrees": [115.2, 116.8, 118.6], "iao_charge": 0.98, "iao_charge_in_the_clean_stack": 0.65}], "largest_move_of_a_host_atom_angstrom": {"within 5 Å": 0.41, "beyond": 0.13}, "included_correction_for_periodic_images_eV": 0.12}], "passivated_in_HSE06": [{"charge": "+2", "net_spin_moment_mu_B": 0, "atoms": [{"atom": "C267", "bonds_angstrom": {"H268": 1.082, "H270": 1.086, "H269": 1.096, "O154": 1.457}, "bond_angles_degrees": [104.6, 107.4, 108.6, 109.9, 110.9, 115.4], "iao_charge": -0.27}, {"atom": "H268", "bonds_angstrom": {"C267": 1.082}, "iao_charge": 0.23}, {"atom": "H269", "bonds_angstrom": {"C267": 1.096}, "iao_charge": 0.16}, {"atom": "H270", "bonds_angstrom": {"C267": 1.086}, "iao_charge": 0.21}, {"atom": "Ga141", "bonds_angstrom": {"N125": 1.848, "N123": 1.873, "N126": 1.891}, "bond_angles_degrees": [117.5, 117.6, 117.6], "iao_charge": 0.97, "iao_charge_in_the_clean_stack": 0.65}, {"atom": "Ga136", "bonds_angstrom": {"N129": 1.866, "N122": 1.889, "N121": 1.906}, "bond_angles_degrees": [114.4, 117.1, 119.9], "iao_charge": 0.98, "iao_charge_in_the_clean_stack": 0.96}, {"atom": "O153", "bonds_angstrom": {"Si185": 1.641, "Ga150": 1.843}, "bond_angles_degrees": [114.3], "iao_charge": -0.87, "iao_charge_in_the_clean_stack": -0.81}, {"atom": "Ga149", "bonds_angstrom": {"N133": 1.873, "N123": 1.884, "N135": 1.89}, "bond_angles_degrees": [113.1, 118.0, 119.9], "iao_charge": 0.96, "iao_charge_in_the_clean_stack": 0.98}], "new_bonds_angstrom": {"O154–C267": 1.46, "C267–H268": 1.08, "C267–H269": 1.1, "C267–H270": 1.09}, "broken_bonds_angstrom": {"Ga136–O153": 2.98, "Ga149–O152": 3.17}, "largest_move_of_a_host_atom_angstrom": {"within 5 Å": 0.8, "beyond": 0.37}, "localised_orbitals": [{"eV": 3.69, "spin": "both", "filling": 0.0, "share_on_the_near_atoms": 0.43, "largest_shares": {"Ga141": 0.19, "Ga136": 0.12, "Ga144": 0.1, "N126": 0.04}}], "included_correction_for_periodic_images_eV": 0.41, "near_atoms_angstrom": {"H269": [-1.18, 0.74, -0.03], "C267": [-1.24, 1.67, 0.56], "O152": [-1.64, -1.51, -0.12], "Ga141": [0.72, 0.12, -2.11], "O219": [1.72, 0.9, 1.37], "H268": [-1.24, 1.34, 1.59], "O154": [-0.08, 2.5, 0.28], "N123": [-1.04, -0.38, -2.51], "O259": [1.5, -1.64, 1.78], "Si178": [1.06, 2.34, 1.57], "Si197": [2.62, -0.46, 1.64], "H270": [-2.14, 2.26, 0.41], "Ga148": [-1.56, -2.15, -1.82], "N126": [1.18, 1.94, -2.32], "Ga149": [-2.39, 0.87, -2.08], "N125": [2.04, -1.14, -2.38], "H156": [1.53, -3.02, -0.2], "Si201": [-2.92, -1.66, 0.84], "O260": [-2.98, -0.35, 1.82], "O229": [3.49, -0.64, 0.3], "Ga142": [-0.16, 3.17, -1.65], "Ga138": [1.55, -2.94, -1.73], "O223": [0.24, 2.49, 2.9], "N135": [-1.88, 2.66, -2.38], "N122": [-0.23, -3.43, -2.41], "O226": [-0.34, -3.65, 2.25], "O242": [-2.78, -2.98, 1.73], "N133": [-4.18, 0.35, -2.33], "O153": [-2.47, 4.39, -0.16], "Ga150": [-3.19, 4.0, -1.81], "N121": [0.32, 4.97, -2.18], "Ga136": [-0.65, -5.23, -2.06], "Si185": [-3.48, 5.24, 0.83], "N129": [-2.83, 5.74, -2.55]}}, {"charge": "+1", "net_spin_moment_mu_B": 1, "atoms": [{"atom": "C267", "bonds_angstrom": {"H270": 1.076, "H269": 1.077, "H268": 1.088, "Ga141": 2.187}, "bond_angles_degrees": [74.0, 103.2, 114.7, 118.1, 118.3, 120.4], "iao_charge": -0.45}, {"atom": "H268", "bonds_angstrom": {"C267": 1.088}, "iao_charge": 0.21}, {"atom": "H269", "bonds_angstrom": {"C267": 1.077}, "iao_charge": 0.23}, {"atom": "H270", "bonds_angstrom": {"C267": 1.076}, "iao_charge": 0.21}, {"atom": "Ga141", "bonds_angstrom": {"N125": 1.883, "N123": 1.887, "N126": 1.909, "C267": 2.187}, "bond_angles_degrees": [96.9, 104.3, 112.8, 113.5, 113.8, 114.1], "iao_charge": 0.87, "iao_charge_in_the_clean_stack": 0.65}], "new_bonds_angstrom": {"Ga141–C267": 2.19, "C267–H268": 1.09, "C267–H269": 1.08, "C267–H270": 1.08}, "largest_move_of_a_host_atom_angstrom": {"within 5 Å": 0.29, "beyond": 0.11}, "hirshfeld_spins": {"C267": 0.54, "Ga141": 0.11}, "hyperfine_couplings_MHz": [{"atom": "C267", "isotope": "C-13", "isotropic": 61.5, "principal_values": [-4.0, -3.9, 192.4]}, {"atom": "H268", "isotope": "H-1", "isotropic": 52.3, "principal_values": [19.7, 40.7, 96.5]}, {"atom": "Ga141", "isotope": "Ga-69", "isotropic": -46.4, "principal_values": [-91.1, -88.8, 40.8]}, {"atom": "H269", "isotope": "H-1", "isotropic": -52.0, "principal_values": [-82.7, -53.2, -19.9]}], "localised_orbitals": [{"eV": 1.78, "spin": "down", "filling": 0.0, "share_on_the_near_atoms": 0.93, "largest_shares": {"C267": 0.37, "Ga141": 0.12, "H268": 0.1, "N123": 0.08}}], "included_correction_for_periodic_images_eV": 0.13}, {"charge": "0", "net_spin_moment_mu_B": 0, "atoms": [{"atom": "C267", "bonds_angstrom": {"H270": 1.064, "H268": 1.083, "H269": 1.089, "Ga141": 1.945}, "bond_angles_degrees": [106.2, 107.1, 108.2, 110.6, 112.2, 112.4], "iao_charge": -0.75}, {"atom": "H268", "bonds_angstrom": {"C267": 1.083}, "iao_charge": 0.18}, {"atom": "H269", "bonds_angstrom": {"C267": 1.089}, "iao_charge": 0.17}, {"atom": "H270", "bonds_angstrom": {"C267": 1.064}, "iao_charge": 0.17}, {"atom": "Ga141", "bonds_angstrom": {"C267": 1.945, "N125": 1.948, "N123": 1.968, "N126": 1.99}, "bond_angles_degrees": [102.0, 104.9, 105.5, 105.9, 115.5, 121.6], "iao_charge": 0.79, "iao_charge_in_the_clean_stack": 0.65}], "new_bonds_angstrom": {"Ga141–C267": 1.94, "C267–H268": 1.08, "C267–H269": 1.09, "C267–H270": 1.06}, "largest_move_of_a_host_atom_angstrom": {"within 5 Å": 0.41, "beyond": 0.19}, "localised_orbitals": [{"eV": -0.08, "spin": "both", "filling": 1.0, "share_on_the_near_atoms": 0.68, "largest_shares": {"C267": 0.2, "N123": 0.12, "Ga141": 0.08, "N125": 0.07}}], "included_correction_for_periodic_images_eV": 0.0}], "hydrogen's_vibrations_in_r²SCAN": {"charge": "+2", "stretches_with_only_that_bond's_atoms_moving_per_cm": [{"bond": "C267–H270", "length_angstrom": 1.086, "with_H": {"harmonic": 3134, "anharmonic_fundamental": 3015}, "with_D": {"harmonic": 2301, "anharmonic_fundamental": 2237}}]}, "higher_forms_with_the_passivant": {"charge +2": {"r²SCAN": [{"eV_higher": 0.22, "net_spin_moment_mu_B": 0, "new_bonds_angstrom": {"Ga141–C267": 2.02, "O152–H268": 0.98, "O154–C267": 1.49, "C267–H269": 1.1, "C267–H270": 1.09}, "broken_bonds_angstrom": {"Ga136–O153": 2.84, "Ga149–O152": 3.52}}, {"eV_higher": 0.56, "net_spin_moment_mu_B": 0, "new_bonds_angstrom": {"O259–C267": 1.47, "C267–H268": 1.08, "C267–H269": 1.09, "C267–H270": 1.09}}]}, "charge +1": {"r²SCAN": [{"eV_higher": 0.34, "net_spin_moment_mu_B": 1, "new_bonds_angstrom": {"Ga141–C267": 2.31, "C267–H268": 1.08, "C267–H269": 1.07, "C267–H270": 1.08}}]}, "charge 0": {"HSE06": [{"eV_higher": 0.07, "net_spin_moment_mu_B": 0, "new_bonds_angstrom": {"Ga141–C267": 1.95, "C267–H268": 1.08, "C267–H269": 1.1, "C267–H270": 1.07}, "broken_bonds_angstrom": {"Ga149–O152": 3.52}}], "r²SCAN": [{"eV_higher": 0.06, "net_spin_moment_mu_B": 0, "new_bonds_angstrom": {"Ga141–C267": 1.96, "C267–H268": 1.08, "C267–H269": 1.11, "C267–H270": 1.07}, "broken_bonds_angstrom": {"Ga149–O152": 3.53}}]}}, "charges_tried_and_not_held_with_the_passivant": {"r²SCAN": {"+4": "a hole lay in the stack's own filled states, wholly or in part", "+3": "a hole lay in the stack's own filled states, wholly or in part"}}, "run_times": ["r²SCAN relaxation in our DFT code, 6 runs (265 to 266 atoms): 59 to 229 s each on 16 vCPUs (AMD EPYC).", "search of the defect's forms with the learned potential PET-MAD, 3 runs (265 to 269 atoms): 240 to 581 s each on 16 vCPUs (AMD EPYC).", "r²SCAN single point with a search for lower states in our DFT code, 4 runs (265 to 266 atoms): 127 to 326 s each on 16 vCPUs (AMD EPYC).", "r²SCAN rough single points on the proposed forms in our DFT code, 8 runs (265 to 269 atoms): 29 to 200 s each on 16 vCPUs (AMD EPYC, AMD EPYC 9755, Intel Xeon 6975P-C).", "HSE06 relaxation in our DFT code (266 atoms): 371 s on 16 vCPUs (AMD EPYC).", "HSE06 single point with a search for lower states in our DFT code, 4 runs (265 to 266 atoms): 37 to 43 s each on one H200.", "HSE06 relaxation in our DFT code, 3 runs (265 atoms): 15 to 24 s each on one H200.", "HISS single point with a search for lower states in our DFT code, 4 runs (265 to 266 atoms): 54 to 93 s each on one H200.", "TASK single point with a search for lower states in our DFT code, 4 runs (265 to 266 atoms): 142 to 453 s each on 16 vCPUs (AMD EPYC).", "r²SCAN relaxation in our DFT code, 34 runs (266 to 269 atoms): 12 to 46 s each on one H100.", "relaxations with a learned potential, and not DFT, 6 runs (269 atoms): 9 to 22 s each on one shared H100.", "r²SCAN single point with a search for lower states in our DFT code, 3 runs (269 atoms): 15 to 17 s each on one H100.", "HSE06 relaxation in our DFT code, 5 runs (269 atoms): 19 to 36 s each on one H100.", "HSE06 single point with a search for lower states in our DFT code, 3 runs (269 atoms): 40 to 50 s each on one H100.", "HISS single point with a search for lower states in our DFT code, 3 runs (269 atoms): 63 to 89 s each on one H100.", "TASK single point with a search for lower states in our DFT code, 3 runs (269 atoms): 15 to 17 s each on one H100.", "r²SCAN displacements of hydrogen in our DFT code (269 atoms): 603 s on 16 vCPUs (Intel Xeon Platinum 8488C)."]}